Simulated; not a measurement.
{"formula": "Ba9Nb10O30", "space_group": "P-1", "property": "plasma frequency and Fermi velocity", "method": {"name": "r²SCAN", "program": "The DFT code and BoltzTraP2 26.3.1", "known_error": "In our tests on 28 metals, its plasma frequencies missed the measured ones by 13% in the median and were mostly too high, most of all in the magnets Fe and FeSn, at 1.7 and 2.6 times the measured."}, "notes": ["BoltzTraP2 interpolated the bands from 10370 irreducible k-points. The sums over the Fermi surface are at 300 K, without spin–orbit coupling. The plasma frequency is Drude's, unscreened. All electrons are taken to have one mean free path λ, which isn't calculated. Correlations that make electrons heavier are left out."], "structure": {"cell": {"a": 9.123, "b": 9.121, "c": 9.128, "alpha": 101.53, "beta": 113.55, "gamma": 90.03}, "sites": [["Ba", "1a", 0, 0, 0], ["Ba", "2i", 0.1978, 0.1052, 0.5001], ["Ba", "2i", 0.1984, 0.5984, 0.9946], ["Ba", "2i", 0.395, 0.6976, 0.4994], ["Ba", "2i", 0.3989, 0.1999, 0.0001], ["Nb", "2i", 0.0003, 0.2527, 0.7474], ["Nb", "2i", 0.1968, 0.8457, 0.746], ["Nb", "2i", 0.1979, 0.3526, 0.2529], ["Nb", "2i", 0.396, 0.4511, 0.7472], ["Nb", "2i", 0.4, 0.9497, 0.2499], ["O", "1e", 0.5, 0.5, 0], ["O", "1f", 0.5, 0, 0.5], ["O", "2i", 0.0005, 0.2466, 0.247], ["O", "2i", 0.0999, 0.0498, 0.7498], ["O", "2i", 0.1, 0.3003, 0.0001], ["O", "2i", 0.1011, 0.8047, 0.4997], ["O", "2i", 0.1016, 0.5511, 0.2462], ["O", "2i", 0.2, 0.8503, 0.25], ["O", "2i", 0.2033, 0.3477, 0.7536], ["O", "2i", 0.3004, 0.15, 0.2502], ["O", "2i", 0.2997, 0.8996, 0.9998], ["O", "2i", 0.3052, 0.3991, 0.5], ["O", "2i", 0.3045, 0.6526, 0.7532], ["O", "2i", 0.3999, 0.45, 0.2498], ["O", "2i", 0.3998, 0.9503, 0.7496], ["O", "2i", 0.4998, 0.7501, 0.2501]], "relaxed_in": "r²SCAN", "starting_structure": "a calculated one from the Materials Project"}, "values": {"plasma_frequency_eV": 3.62, "rms_fermi_velocity_1e5_m_per_s": 5.48, "resistivity_times_mean_free_path_1e-16_ohm_m2": 21.3, "lowest_plasma_frequency_eV": 3.49, "highest_plasma_frequency_eV": 3.69, "resistivity_times_mean_free_path_along_best_axis_1e-16_ohm_m2": 20.7, "resistivity_times_mean_free_path_along_worst_axis_1e-16_ohm_m2": 22.4}, "ground_state": {"method": "r²SCAN", "program": "dft", "energy_above_hull_meV_per_atom": 0, "magnetic_order": "none"}, "notes_on_the_results": {"notes": ["The plasma frequency is 3.69 eV at 16° from c, 3.68 at 18° from the normal to the bc plane and 3.49 at 20° from the normal to the ac plane, with a root mean square of 3.62.", "The resistivity times λ is 20.7 × 10⁻¹⁶ Ω m² at 35° from a, 20.9 at 30° from the normal to the ab plane and 22.4 at 18° from the normal to the ac plane, with a harmonic mean of 21.3."]}, "run_times": {"this_property": ["r²SCAN single point with band energies, 25 runs (49 atoms, 72 k-points): from 64 s (bands at 61 k-points) to 6.7 min (bands at 943 k-points) on 16 vCPUs (AMD EPYC), summing to 1.9 h.", "BoltzTraP2, band interpolation and Boltzmann transport, 4 runs (49 atoms, 10 bands): from 3 s (61 irreducible k-points) to 7 s (1,250 irreducible k-points) on 4 vCPUs (AMD EPYC), summing to 16 s.", "BoltzTraP2, band interpolation and Boltzmann transport, 2 runs (49 atoms, 10 bands): 26 s (3,554 irreducible k-points) and 6.0 min (10,370 irreducible k-points) on 32 vCPUs (Intel Xeon).", "Together these used 34 vCPU-hours."]}}